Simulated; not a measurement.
{"formula": "BaSrZn10", "space_group": "Pmmm", "property": "relaxed structure and formation energy", "method": {"name": "r²SCAN", "program": "dft", "known_error": "On alloys and other crystals with few anions or none in our tests, it missed measured formation enthalpies by 0.05 eV per atom and volumes by 1.5% on average. Its competing phases and elements may have used any of our builds. Put on one zero, their energies agreed within 0.13 meV per atom in nine of ten, but about one magnetic run in fifty ended in another state."}, "notes": ["A learned potential took the relaxation's first steps, and DFT finished it. No distortion of lower symmetry was looked for, except any that an order of spins or orbitals brings, so the crystal may be unstable against one.", "The hull is built from a list of measured and predicted phases of these elements, in the same method. Most of those were relaxed by a learned potential and then loosely by DFT, which in a few left the potential's cell as it was.", "The states at the Fermi level are averaged over about 0.1 eV.", "A label such as Zn1 counts that element's sites, in the structure's order.", "The formation energy is relative to bcc Ba, fcc Sr (ferromagnetic in r²SCAN, unlike the real metal; the moments lower that metal by about 8 meV per Sr atom) and hcp Zn.", "Our list of phases has no other structure of this formula, so none was compared."], "values": {"formation_energy_eV_per_atom": -0.205, "energy_above_hull_meV_per_atom": 54, "cohesive_energy_eV_per_atom": 1.75, "band_gap_eV": 0.0, "states_at_fermi_level_per_eV_per_atom": 0.37, "unenhanced_sommerfeld_coefficient_mJ_per_K2_per_mol_of_atoms": 0.88, "density_g_per_cm3": 6.42, "volume_Å3_per_atom": 18.94, "magnetic_order": "none", "dimensions_of_bonding": 3, "is_polar": false, "nearest_neighbours_Å": {"Zn–Zn": 2.62, "Sr–Zn": 3.16, "Ba–Zn": 3.25}, "neighbours": {"Ba": "18 Zn at 3.25 to 3.56 Å and 2 Ba at 4.22 Å", "Sr": "18 Zn at 3.16 to 3.50 Å", "Zn1": "8 Zn (4 at 2.62 and 4 at 2.74 Å) and 4 Sr at 3.50 Å [icosahedron]", "Zn2": "8 Zn (4 at 2.69 and 4 at 2.84 Å) and 4 Ba at 3.50 Å [distorted icosahedron]", "Zn3": "9 Zn (6 at 2.62 to 2.67 and 3 at 3.11 to 3.21 Å), 2 Sr at 3.19 Å and 1 Ba at 3.28 Å", "Zn4": "8 Zn (4 at 2.64, 2 at 2.69 and 2 at 3.21 Å), 1 Sr at 3.16 Å and 2 Ba at 3.25 Å", "Zn5": "8 Zn at 2.64 to 2.85 Å, 2 Sr at 3.43 Å and 2 Ba at 3.56 Å [icosahedron]"}, "lowest_mixture_of_other_formulas": [{"formula": "BaZn5", "space_group": "Cmcm", "share_of_atoms": 0.5, "formation_energy_eV_per_atom": -0.26, "structure_is_from": "the Materials Project"}, {"formula": "SrZn5", "space_group": "Pnma", "share_of_atoms": 0.5, "formation_energy_eV_per_atom": -0.26, "structure_is_from": "the Materials Project"}], "energy_above_that_mixture_meV_per_atom": 54}, "structure": {"cell": {"a": 4.221, "b": 5.575, "c": 9.658}, "sites": [["Ba", "1a", 0, 0, 0], ["Sr", "1g", 0, 0.5, 0.5], ["Zn", "1d", 0.5, 0, 0.5], ["Zn", "1f", 0.5, 0.5, 0], ["Zn", "2q", 0, 0, 0.3391], ["Zn", "2r", 0, 0.5, 0.1733], ["Zn", "4v", 0.5, 0.2559, 0.2577]], "relaxed_in": "r²SCAN", "before_relaxation": {"source": "a calculated one from the Alexandria database", "space_group": "Pmmm", "cell": {"a": 4.308, "b": 5.669, "c": 9.727}, "sites": [["Ba", "1a", 0, 0, 0], ["Sr", "1g", 0, 0.5, 0.5], ["Zn", "1d", 0.5, 0, 0.5], ["Zn", "1f", 0.5, 0.5, 0], ["Zn", "2q", 0, 0, 0.3387], ["Zn", "2r", 0, 0.5, 0.172], ["Zn", "4v", 0.5, 0.2572, 0.2591]]}}, "notes_on_the_results": {"notes": ["No lower state came from starting with parallel spins."]}, "run_times": {"relaxation_and_ground_state": ["The learned potential PET-MAD, first guess at the structure, which DFT may not use (12 atoms): 9 s on 4 vCPUs (Intel Xeon).", "r²SCAN single point, 4 runs (12 atoms): from 12 s (150 k-points, light settings) to 26 s (150 k-points, spin-polarised, light settings) on 4 vCPUs (AMD EPYC), summing to 76 s.", "r²SCAN single point (12 atoms, 392 k-points): 9 s on 16 vCPUs (AMD EPYC).", "r²SCAN relaxation, 2 runs (12 atoms): 12 s (168 k-points, 5 steps) and 15 s (392 k-points, 4 steps) on 16 vCPUs (AMD EPYC).", "r²SCAN single point with band energies (12 atoms, 210 k-points, bands at 192 k-points): 14 s on 16 vCPUs (AMD EPYC).", "Together these used 19 vCPU-minutes."]}}